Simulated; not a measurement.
{"film": "Ni2Si", "face": "δ-Ni₂Si(100)", "precursor": "Ni(EtCp)2", "co_reactants": ["SiH4", "H2"], "abbreviations": {"EtCpH": "1-ethylcyclopentadiene, C7H10", "EtCp": "ethylcyclopentadienyl, C7H9"}, "about": "A calculated cycle of thermal atomic layer deposition (ALD), in growth on one face of the film itself, so it says nothing of nucleation on another material. Its values are calculated, and use a measurement only where they say so. The precursor and the process may never have been tried, and volatility wasn't calculated. * marks an adsorbed species, (g) a gas and (s) a solid. Formulas show which atoms are joined, and no multiple bonds.", "caveat": "In rev-vdW-DF2's tests of this slab with Cl, CO and an adatom, a finer k-mesh than the energies' moved an energy of adsorption by up to 0.007 eV (0.5%), a wider cell (where the site was the same) by 0.009 eV (0.7%), and more held layers by 0.07 eV (5.0%), where the percentages are of those energies' mean size. The film is taken to be this form of the crystal, though it may grow in another, or be amorphous.", "series": ["Thermal ALD on δ-Ni₂Si(100) with SiH4 and then H2, in which the metal's precursor changes", "Thermal ALD on δ-Ni₂Si(100) from Ni(EtCp)2, in which the co-reactant changes", "Thermal ALD from Ni(EtCp)2 and SiH4 and then H2, in which the film or its face changes"], "conditions": "Ni(EtCp)2 at 10 Pa for 2 s, then SiH4 at 100 Pa for 10 s, then H2 at 100 Pa for 10 s, each followed by 5 s in vacuum.", "method": {"slab": "The slab was cut from the crystal at rev-vdW-DF2's lattice (a = 5.016, b = 3.715, c = 7.040 Å), and is 6.9 Å thick, with its lowest 44% of atoms held and Ni outermost. In rev-vdW-DF2 it had the lowest surface energy, by only 1 to 3%, of 57 endings of 9 low-index faces that aren't polar, each in its smallest cell, at chemical potentials midway between those of the film's equilibria with its two neighbouring solids.", "dft": "Plane-wave PAW DFT in our DFT code. Each adsorbed fragment and each step was calculated alone on a slab about 11 to 14 Å wide. Learned potentials proposed poses and paths, and rev-vdW-DF2 gave the structures and the adsorbates' harmonic vibrations. r²SCAN+rVV10, optB88-vdW and RPBE are single points on those. optB88-vdW is close kin to rev-vdW-DF2, so their agreement shows little. RPBE has no dispersion, and can leave a molecule unbound on those structures, which acts as a false barrier to its landing, so its kinetics means little for bulky precursors.", "network": "The steps were listed by rule: the loss of each ligand, the scissions of small fragments, chosen transfers of H and of ligands, and the ways to volatile products. A step outside that list may be faster. A metal complex or silane that any of our cycles doses is taken only in the pose in which it lands, even where a step makes it on the face. Some have a form that is lower by 0.2 to about 2 eV, so such a step can be far too slow. A larger ligand breaks down only by the one or two routes that a rough search with the learned potential PET-MAD found easiest, and takes H in one order. That choice matters: for one Ru precursor, adding other cycles' carbon fragments cut the growth 7 to 600 times, and the precursor's own deposition thousands of times.", "rates": "Harmonic transition-state theory, on the adsorbates' own modes less a saddle's lowest, with those under 50 cm⁻¹ raised to that, and ideal gases with their full entropy. There's no tunnelling, and equivalent paths count once. Diffusion and a molecule's landing in its adsorbed state are assumed to have no barrier. An atom joins or leaves a solid, with no barrier, as a bare adatom. On a flat face a lone one usually lies well above the solid, so the last ligand may leave more easily at a real step or island. A metal atom can also do so with one of the face's O, as at a kink, and in a further run with one halogen. Either can give etching, which may or may not be real. Where DFT's layers of a compound film's own elements, or of Al or Zn, gather into islands, atoms also pass straight between those and the solids, which can speed etching as well as growth, though a step's values are a lone adatom's. Other atoms first have to leave theirs.", "simulation": "Our own mean-field rate equations, with 15 sites a nm² and nothing fitted to measurements, ran from the clean face for up to 100 cycles. Residues can go on building up for thousands, so even a growth that isn't marked as still changing may later fall, or stop. By-products never return, one with a metal, Si or B but no C or H leaves no faster than its vapour pressure in that functional allows (where it isn't also a reactant, and the calculated solids and 100 Pa of O2 can make it up; RPBE's is often many powers of ten above the others', and can give false etching), and the face keeps its structure. In a cycle, residues stay on top and block the face, and a solid that their chemical potentials favour is only noted. The precursor was also run by itself, on the steps that all its cycles on this face share, and once more with its metal's carbides, nitrides, oxides and phosphides free to grow and one atomic layer of the film within reach. Any carbon of its own can also become graphite, with no barrier, in a third such run, and in no other. In those three its own O, and its N except on a nitride, are crowded as its other fragments are. No other solid has a surface of its own, so the model can miss the growth of an oxide that ends a real window. The cycles ended sooner only where they repeated exactly, or were very slow to integrate. Any others are marked as still changing if their deposit varied by over 5% plus 0.005 atoms a nm² in the last 30, unless they swing. A swing's mean can depend on the time steps. The metal and each calculated compound of the film's two elements can grow, with no barrier to nucleation or to mixing, though a bare metal atom reaches a compound only through its pure solid, and one atomic layer of the earlier film can react in each cycle, or in the whole of a reactant's run by itself. Many windows rest on that depth. Si or B that nothing takes up stays adsorbed, so its dose limits itself by assumption. Bare foreign adatoms that are under 1e-20 a site name no solid, unless the face also holds islands of them, or bare carbon chains.", "crowding": "A fragment's binding weakens as in DFT's layers of it, or of one with the same two or more atoms other than H, and steeply beyond the densest, which a small cell can make too sharp for a large ligand. Any other, and NH3, is raised by the layer's spreading pressure times its van der Waals footprint, and if it's volatile by at most its binding. Any attraction in DFT's layers is left out, unless single atoms gather into islands. A gas with a calculated vapour pressure counts as volatile above 1e-4 Pa, a sharp switch that can itself start or stop the growth. Only this cycle's own layers lend their curves, so another cycle on this face may crowd the same fragment differently. A molecule that may lie on top of the layer takes almost no room, so one that evaporates slowly can pile up past a layer. A metal complex's saddle is raised as its reactants are, and any other by the mean of its two sides. There are no hydrogen bonds between unlike species, so NH3 and H2O are hindered too much. In 5678 of our rev-vdW-DF2 calculations of a fragment or a saddle in a layer of another, made after this rule was chosen, the mean rise was 0.52 eV, and 0.80 eV by this rule, whose mean error was 0.50 eV (77% of the rises' mean size). 40% of those layers were of O, CO, Cl or F, and 75% on pure metals. A full layer can jam, since a step's products need their whole size in it, which can give a false lack of growth. Growth can be very sensitive to those sizes: making one residue 7% smaller cut one cycle's a hundredfold, and giving fragments that differ only in H their own sizes, in place of one, moved some onsets by over 200 K, in several functionals alike. The model also assumes that H crowds only H, that bare metal atoms crowd only each other, that a co-reactant's own O, N, halogen, Si, B, Al or Zn species crowd only each other (but for O beside a halide or oxide precursor), and that all the rest crowd each other. In DFT's layers those groups do crowd each other. The assumption stands in for a real layer's defects and for reactions on top of it, so the groups' amounts can add up to more than a real face holds. One further run has a single group. Where a layer was calculated in two cells, and its lone fragment binds more strongly in the wider one than in the narrower, that gain is left out, as is any smaller repulsion."}, "checks_against_measurements": ["This model missed our pass mark against published processes (70% of each outcome right, and temperatures within 50 K, better than guessing their median and 75% in order). So did an earlier version, whose cases guided its changes. It ran at its own doses, on flat faces, and is fitted to no case, but wasn't built blind to any. Growth counted, self-limited or not, at any temperature that the paper tried, unless one foreign solid stayed favoured. The figures are rev-vdW-DF2's. Its new cases are too few for a pass. Of 6 processes that grew the metal, it grew it in 3, but all of those are just old cases with one more dose. In 6 that grew an oxide or a nitride, it grew no metal, but nothing else either. For 7 precursors, its temperatures of decomposition were a mean 219 K from the published ones (42% of the absolute temperature; +162 K with its sign), or 120 K (23%; +40 K) if their carbon can become graphite, against 85 K for guessing their median. Many of the published ones are only upper bounds, and one is disputed. On the old cases, which are no test of the changes, it grew the metal in 19 of the 24 that did (RPBE in 4, and rev-vdW-DF2 in 2 if every adsorbate crowds every other), and wrongly in 3 of the 11 that didn't. It was off by 78 K (16%; +58 K) in 18 lowest reported temperatures of growth, against 47 K for guessing, and by 267 K (50%; +255 K) in 8 of decomposition, or 126 K (24%; +37 K) with graphite, against 86 K. Temperatures outside 50 to 650 °C count as those ends, and without graphite 9 of the 15 precursors didn't decompose below 650 °C. Most of the processes that grew the metal burn the ligands of Ru, Rh or Ir, and none confirms the model's growth from a chloride, or of a silicide or an aluminide.", "Against the tabulated enthalpies of 26 whole reactions of 12 precursors (halides, carbonyls and RuO₄), for each molecule of precursor, the mean absolute error was 1.57 eV (47% of the mean size) in rev-vdW-DF2, 1.59 (47%) in r²SCAN+rVV10, 1.94 (57%) in optB88-vdW and 1.76 (52%) in RPBE. Every one was too far uphill in every method, so the methods' spread doesn't show this error. VASP repeated three of them in all but RPBE, and was a further 0.05 to 0.36 eV uphill (2% to 13% of the error). In rev-vdW-DF2, 93 differences between them of over 0.3 eV (5.1 on average) were 15% off, and 95% had the right sign. So rev-vdW-DF2 missed our pass mark (0.5 eV and 15%). For 3 that burn two precursors' ligands, the mean absolute error was 5.53 eV (8.9% of the mean size) in rev-vdW-DF2, 4.46 (7.1%) in r²SCAN+rVV10, 5.67 (9.1%) in optB88-vdW and 4.88 (7.8%) in RPBE. So rev-vdW-DF2 missed our pass mark (the same).", "Against 15 barriers of small molecules on Ru, Rh, Ir and NiAl, derived from measurements (three are those of functionals that match molecular beams, one of them RPBE), the mean absolute error was 0.41 eV (46% of the mean size) in rev-vdW-DF2, 0.50 (55%) in r²SCAN+rVV10, 0.35 (39%) in optB88-vdW and 0.16 (18%) in RPBE. On average rev-vdW-DF2 put the 7 from the gas 0.56 eV (77%) too low, the 5 splittings on the surface 0.29 eV (31%) too low and the 3 recombinations 0.28 eV (22%) too high. In rev-vdW-DF2, 29 differences between them of over 0.2 eV (0.87 on average) were 58% off, and 86% had the right sign. So rev-vdW-DF2 missed our pass mark (0.2 eV and 25%, with differences under 50% off and 85% right in sign). RPBE met it. Trends between faces are barely tested. No measured case had a halogen, a precursor or a large ligand, or was on Mo or a silicide.", "Against 9 binding energies of H, O and small molecules on Ru, Rh and Ir, derived from measurements, the mean absolute error was 0.33 eV (29% of the mean size) in rev-vdW-DF2, 0.49 (43%) in r²SCAN+rVV10, 0.33 (29%) in optB88-vdW and 0.29 (25%) in RPBE. In rev-vdW-DF2, all of them were too strong. RPBE's error is mostly that of NH₃ and two alkanes, which it binds too weakly or not at all. In rev-vdW-DF2, 7 differences between them of over 0.2 eV (0.61 on average) were 25% off, and 100% had the right sign. So rev-vdW-DF2 missed our pass mark (0.2 eV and 25%, with differences under 50% off and 85% right in sign). Trends between faces are barely tested. No measured case had a halogen, a precursor or a large ligand, or was on Mo or a compound."], "this_network": {"fragments": 58, "steps": {"with a saddle": 73, "with an estimated top": 2}, "layers": 11}, "how_steps_are_given": "Each functional's list is the reaction energy and the barrier (electronic, in eV), and log10 of the rate constant per second at 200, 300 and 400 °C. All are for the bare face, and count from reactants that lie apart, so crowding changes them. A rate is the constant times each reactant's coverage, and a landing's is for one site at its dose's pressure. The bonds and the prefactor are rev-vdW-DF2's, and the prefactor goes with the electronic barrier at 300 °C. The lists of fastest steps rank only scissions, chosen transfers and desorption, and not additions or most other reverse steps, which may be faster.", "cycle": {"simulation": "rev-vdW-DF2's at 150 °C", "outcome": "self-limited growth, off the film's composition", "its last cycle's balance for each Ni atom, to two figures, without traces but with side reactions, which an endless supply of gas can make huge": "Ni(EtCp)2(g) + 2 SiH4(g) → NiSi2(s) + 1.5 EtCpH(g) + 0.47 cyclo[C(CHCH3)CHCHCHCH](g) + 0.06 cyclo[C(CCH2)CHCHCHCH](g) + 3.6 H2(g)", "doubt": "For its gases to leave at 150 °C, the model's crowding has to weaken their binding: cyclo[C(CHCH3)CHCHCHCH]'s by at least 1.0 eV. On a real face they may stay, or react in another way.", "route": "One closed route along that cycle's net flows, for one unit of NiSi2. Others run beside it, so its net reaction needn't be the balance. On balance this route takes up no H2.", "net": {"reaction": "Ni(EtCp)2(g) + 2 SiH4(g) → NiSi2(s) + 2 EtCpH(g) + 3 H2(g)", "electronic energy, and free energy at 200, 300 and 400 °C with each gas at 1 bar, in eV": {"rev-vdW-DF2": [-2.35, -3.37, -3.58, -3.81], "r²SCAN+rVV10": [-2.01, -3.03, -3.25, -3.47], "optB88-vdW": [-2.01, -3.03, -3.24, -3.47], "RPBE": [-2.07, -3.09, -3.31, -3.53]}, "agreement": "The functionals agree on the sign at 300 °C, where they differ by up to 0.34 eV, or 10% of its mean size.", "by_other_methods": {"about": "Enthalpy at 298 K, partly from measurement. The gases and the solid's free atoms are in each method, in Gaussians, with rev-vdW-DF2's vibrations. The atoms condense by their elements' measured enthalpies of sublimation (CRC Handbook, 2000), and a compound forms from its elements in rev-vdW-DF2. It has no spin–orbit coupling, whose lowering of a heavy atom would put deposition further downhill. No rate or simulation uses it. Against the tabulated enthalpies of 12 reductions of gaseous halides and oxides by H₂, the mean absolute error was 0.46 eV (20% of the mean size) in ωB97M-V, 0.55 (23%) in ωB97M(2) and 0.35 (15%) in CCSD(T). So ωB97M-V missed our pass mark (0.5 eV and 15%). On the 26 reactions by which the slabs' methods were checked, the mean absolute error was 0.72 eV (21% of the mean size) in ωB97M-V, 0.85 (25%) in ωB97M(2) and 0.32 (9.4%) in CCSD(T). On the 3 that burn ligands, the mean absolute error was 1.68 eV (2.7% of the mean size) in ωB97M-V, 1.68 (2.7%) in ωB97M(2) and 0.32 (2.1%) in CCSD(T) (on the 1 that gave a value). No scored case had Rh or Ir. The double hybrid ωB97M(2) can break down on Ni and Co complexes: it gives 4.0 eV for Ni(CO)4 → Ni + 4 CO, over twice CCSD(T)'s 1.9. No scored case had Co.", "enthalpy_at_25_°C_eV": {"ωB97M-V": -2.13, "ωB97M(2)": -1.22}}}, "doses": [{"dose": "Ni(EtCp)2", "sum": "Ni(EtCp)2(g) + 2 Si* → NiSi2(s) + 2 cyclo[C(CHCH2)CHCHCHCH]* + 2 H2(g)", "steps": [{"step": "Ni(EtCp)2(g) → Ni(EtCp)2*", "rev-vdW-DF2": [-2.1, 0.0, 3.7, 3.7, 3.6], "r²SCAN+rVV10": [-2.01, 0.0, 3.7, 3.7, 3.6], "optB88-vdW": [-2.1, 0.0, 3.7, 3.7, 3.6], "RPBE": [-0.35, 0.0, 0.2, -0.3, -0.6]}, {"step": "Ni(EtCp)2* → Ni(cyclo[C(CHCH3)CHCHCHCH])(EtCp)* + H*", "rev-vdW-DF2": [-2.4, 0.61, 7.2, 8.1, 8.8], "r²SCAN+rVV10": [-2.62, 0.62, 7.2, 8.1, 8.8], "optB88-vdW": [-2.1, 0.68, 6.5, 7.6, 8.3], "RPBE": [-1.24, 0.57, 7.6, 8.5, 9.1], "bonds_at_the_saddle": "C–H 1.54 Å", "log10_prefactor": 13.5}, {"step": "Ni(cyclo[C(CHCH3)CHCHCHCH])(EtCp)* → Ni(EtCp)* + cyclo[C(CHCH3)CHCHCHCH]*", "rev-vdW-DF2": [-0.22, 7.1, 8.1, 8.8], "r²SCAN+rVV10": [-0.23, 0.54, 7.2, 8.2, 8.8], "optB88-vdW": [-0.23, 0.56, 7.0, 8.0, 8.7], "RPBE": [-0.38, 0.69, 5.6, 6.8, 7.7], "bonds_at_the_saddle": "Ni–C 2.34 Å", "log10_prefactor": 12.9}, {"step": "Ni(EtCp)* → Ni(cyclo[C(CHCH3)CHCHCHCH])* + H*", "rev-vdW-DF2": [-0.26, 0.24, 11.2, 11.5, 11.7], "r²SCAN+rVV10": [-0.21, 0.28, 10.7, 11.1, 11.4], "optB88-vdW": [-0.26, 0.27, 10.8, 11.2, 11.5], "RPBE": [-0.14, 0.32, 10.2, 10.7, 11.0], "bonds_at_the_saddle": "C–H 1.55 Å", "log10_prefactor": 13.5}, {"step": "Ni(cyclo[C(CHCH3)CHCHCHCH])* → Ni* + cyclo[C(CHCH3)CHCHCHCH]*", "rev-vdW-DF2": [0.54, 0.96, 3.2, 4.9, 6.2], "r²SCAN+rVV10": [0.65, 1.02, 2.5, 4.4, 5.7], "optB88-vdW": [0.52, 0.91, 3.7, 5.4, 6.6], "RPBE": [0.48, 0.91, 3.8, 5.4, 6.6], "bonds_at_the_saddle": "Ni–C 2.69 Å", "log10_prefactor": 13.4}, {"step": "cyclo[C(CHCH3)CHCHCHCH]* → cyclo[C(CHCH2)CHCHCHCH]* + H*", "times": "2", "rev-vdW-DF2": [0.17, 0.73, 6.0, 7.1, 8.0], "r²SCAN+rVV10": [0.15, 0.69, 6.4, 7.5, 8.3], "optB88-vdW": [0.19, 0.78, 5.4, 6.7, 7.6], "RPBE": [0.21, 0.81, 5.1, 6.4, 7.4], "bonds_at_the_saddle": "C–H 1.63 Å", "log10_prefactor": 13.6}, {"step": "2 H* → H2*", "times": "2", "rev-vdW-DF2": [-0.04, 0.4, 9.3, 10.1, 10.7], "r²SCAN+rVV10": [-0.05, 0.37, 9.7, 10.4, 10.9], "optB88-vdW": [-0.09, 0.4, 9.4, 10.2, 10.7], "RPBE": [-0.01, 0.47, 8.7, 9.6, 10.2], "bonds_at_the_saddle": "H–H 1.59 Å", "log10_prefactor": 13.7}, {"step": "H2* → H2(g)", "times": "2", "rev-vdW-DF2": [0.58, 0.58, 9.0, 9.9, 10.6], "r²SCAN+rVV10": [0.73, 0.73, 7.4, 8.6, 9.5], "optB88-vdW": [0.52, 0.52, 9.7, 10.5, 11.1], "RPBE": [0.37, 0.37, 11.2, 11.7, 12.1], "log10_prefactor": 15.0}, {"step": "Ni* → Ni(s)", "reaction_energy_eV": {"rev-vdW-DF2": -0.06, "r²SCAN+rVV10": -0.2, "optB88-vdW": -0.02, "RPBE": 0.08}}, {"step": "1/2 Ni(s) + Si* → 1/2 NiSi2(s)", "times": "2", "reaction_energy_eV": {"rev-vdW-DF2": -0.05, "r²SCAN+rVV10": -0.16, "optB88-vdW": -0.03, "RPBE": 0.04}}]}, {"dose": "SiH4", "sum": "2 SiH4(g) → 4 H2(g) + 2 Si*", "steps": [{"step": "SiH4(g) → SiH4*", "times": "2", "rev-vdW-DF2": [-1.7, 0.0, 5.2, 5.1, 5.1], "r²SCAN+rVV10": [-2.01, 0.0, 5.2, 5.1, 5.1], "optB88-vdW": [-1.55, 0.0, 5.2, 5.1, 5.1], "RPBE": [-1.1, 0.0, 5.2, 5.1, 5.1]}, {"step": "SiH4* → SiH3* + H*", "times": "2", "rev-vdW-DF2": [-0.44, 0.1, 12.1, 12.2, 12.3], "r²SCAN+rVV10": [-0.53, 0.15, 11.6, 11.8, 12.0], "optB88-vdW": [-0.3, 0.09, 12.2, 12.3, 12.4], "RPBE": [-0.38, 0.02, 13.0, 13.0, 13.0], "bonds_at_the_saddle": "Si–H 2.10 Å", "log10_prefactor": 13.1}, {"step": "SiH3* → SiH2* + H*", "times": "2", "rev-vdW-DF2": [0.37, 0.37, 9.9, 10.5, 11.0], "r²SCAN+rVV10": [0.43, 0.43, 9.4, 10.1, 10.7], "optB88-vdW": [0.39, 0.41, 9.6, 10.3, 10.8], "RPBE": [0.35, 0.37, 9.9, 10.5, 11.0], "bonds_at_the_saddle": "Si–H 2.37 Å", "log10_prefactor": 13.8}, {"step": "SiH2* → SiH* + H*", "times": "2", "rev-vdW-DF2": [0.03, 0.34, 10.3, 10.8, 11.2], "r²SCAN+rVV10": [0.02, 0.41, 9.5, 10.2, 10.7], "optB88-vdW": [0.06, 0.37, 9.9, 10.5, 10.9], "RPBE": [-0.06, 0.3, 10.6, 11.1, 11.5], "bonds_at_the_saddle": "Si–H 2.30 Å", "log10_prefactor": 13.8}, {"step": "SiH* → Si* + H*", "times": "2", "rev-vdW-DF2": [-0.02, 0.22, 11.4, 11.7, 12.0], "r²SCAN+rVV10": [0.17, 0.29, 10.7, 11.1, 11.5], "optB88-vdW": [0.01, 0.29, 10.7, 11.2, 11.5], "RPBE": [-0.05, 0.37, 9.9, 10.5, 10.9], "bonds_at_the_saddle": "Si–H 1.91 Å", "log10_prefactor": 13.7}, {"step": "2 H* → H2*", "times": "4", "values": "as above"}, {"step": "H2* → H2(g)", "times": "4", "values": "as above"}]}, {"dose": "H2", "sum": "2 cyclo[C(CHCH2)CHCHCHCH]* + 3 H2(g) → 2 EtCpH(g)", "steps": [{"step": "H2(g) → H2*", "times": "3", "rev-vdW-DF2": [-0.58, 0.0, 5.8, 5.7, 5.7], "r²SCAN+rVV10": [-0.73, 0.0, 5.8, 5.7, 5.7], "optB88-vdW": [-0.52, 0.0, 5.8, 5.7, 5.7], "RPBE": [-0.37, 0.0, 5.8, 5.7, 5.7]}, {"step": "H2* → 2 H*", "times": "3", "rev-vdW-DF2": [0.04, 0.44, 9.3, 10.0, 10.5], "r²SCAN+rVV10": [0.05, 0.41, 9.6, 10.2, 10.7], "optB88-vdW": [0.09, 0.48, 8.9, 9.6, 10.2], "RPBE": [0.01, 0.48, 8.9, 9.7, 10.2], "bonds_at_the_saddle": "H–H 1.59 Å", "log10_prefactor": 13.9}, {"step": "cyclo[C(CHCH2)CHCHCHCH]* + H* → cyclo[C(CHCH3)CHCHCHCH]*", "times": "2", "rev-vdW-DF2": [-0.17, 0.56, 6.7, 7.7, 8.5], "r²SCAN+rVV10": [-0.15, 0.53, 7.0, 8.0, 8.7], "optB88-vdW": [-0.19, 0.59, 6.3, 7.4, 8.2], "RPBE": [-0.21, 0.6, 6.3, 7.4, 8.2], "bonds_at_the_saddle": "C–H 1.63 Å", "log10_prefactor": 12.7}, {"step": "cyclo[C(CHCH3)CHCHCHCH]* + H* → (EtCp)*", "times": "2", "rev-vdW-DF2": [0.07, 0.62, 6.2, 7.4, 8.3], "r²SCAN+rVV10": [0.08, 0.62, 6.2, 7.4, 8.2], "optB88-vdW": [-0.04, 0.63, 6.1, 7.3, 8.2], "RPBE": [-0.12, 0.65, 5.9, 7.2, 8.0], "bonds_at_the_saddle": "C–H 1.67 Å", "log10_prefactor": 12.9}, {"step": "(EtCp)* + H* → EtCpH*", "times": "2", "rev-vdW-DF2": [-0.24, 0.59, 6.7, 7.8, 8.6], "r²SCAN+rVV10": [-0.22, 0.58, 6.9, 7.9, 8.7], "optB88-vdW": [-0.29, 0.62, 6.4, 7.6, 8.4], "RPBE": [-0.23, 0.62, 6.5, 7.6, 8.4], "bonds_at_the_saddle": "C–H 1.43 Å", "log10_prefactor": 13.0}, {"step": "EtCpH* → EtCpH(g)", "times": "2", "rev-vdW-DF2": [2.24, 2.24, -4.5, -0.5, 2.3], "r²SCAN+rVV10": [2.5, 2.5, -7.2, -2.7, 0.4], "optB88-vdW": [2.19, 2.19, -4.0, -0.1, 2.7], "RPBE": [0.75, 0.75, 11.3, 12.6, 13.1], "log10_prefactor": 19.2}]}]}, "competing_reactions": {"fastest_steps_of_each_reactant_and_ligand": {"Ni(EtCp)2*": [{"step": "Ni(EtCp)2* → Ni(cyclo[C(CHCH3)CHCHCHCH])(EtCp)* + H*", "values": "as above"}, {"step": "Ni(EtCp)2* → Ni(EtCp)* + (EtCp)*", "note": "Its top isn't a converged saddle, but is held where a learned potential's was.", "rev-vdW-DF2": [-2.55, 0.74, 5.6, 6.7, 7.5], "r²SCAN+rVV10": [-2.76, 0.74, 5.5, 6.6, 7.5], "optB88-vdW": [-2.36, 0.83, 4.7, 5.9, 6.8], "RPBE": [-1.74, 1.31, -0.5, 1.6, 3.2], "log10_prefactor": 13.2}, {"step": "Ni(EtCp)2* + H* → Ni(EtCp)* + EtCpH*", "note": "Its top isn't a converged saddle, but is held where a learned potential's was.", "rev-vdW-DF2": [-2.79, 3.0, 4.7, 5.9], "r²SCAN+rVV10": [-2.98, 0.92, 3.5, 5.1, 6.2], "optB88-vdW": [-2.66, 1.03, 2.3, 4.1, 5.4], "RPBE": [-1.97, 1.28, -0.3, 1.9, 3.5], "log10_prefactor": 13.2}, {"step": "Ni(EtCp)2* → Ni(EtCp)2(g)", "rev-vdW-DF2": [2.1, 2.1, -2.2, 1.6, 4.2], "r²SCAN+rVV10": [2.01, 2.01, -1.2, 2.4, 5.0], "optB88-vdW": [2.1, 2.1, -2.1, 1.6, 4.3], "RPBE": [0.35, 0.35, 13.0, 13.1, 13.1], "log10_prefactor": 20.1}], "SiH4*": [{"step": "SiH4* → SiH3* + H*", "values": "as above"}, {"step": "SiH4* → SiH4(g)", "rev-vdW-DF2": [1.7, 1.7, -2.0, 1.0, 3.2], "r²SCAN+rVV10": [2.01, 2.01, -5.3, -1.7, 0.8], "optB88-vdW": [1.55, 1.55, -0.4, 2.4, 4.3], "RPBE": [1.1, 1.1, 4.4, 6.3, 7.6], "log10_prefactor": 16.0}], "H2*": [{"step": "H2* → 2 H*", "values": "as above"}, {"step": "H2* → H2(g)", "values": "as above"}], "(EtCp)*": [{"step": "(EtCp)* → cyclo[C(CHCH3)CHCHCHCH]* + H*", "rev-vdW-DF2": [-0.07, 8.4, 9.2, 9.7], "r²SCAN+rVV10": [-0.08, 0.54, 8.5, 9.3, 9.8], "optB88-vdW": [0.04, 0.67, 7.2, 8.2, 8.9], "RPBE": [0.12, 0.76, 6.1, 7.3, 8.1], "bonds_at_the_saddle": "C–H 1.67 Å", "log10_prefactor": 14.0}]}, "the_precursor_alone": {"about": "One dose and purge of the precursor on the clean face at 400 °C, in rev-vdW-DF2's simulation.", "gases_given_off_less_taken_up_per_nm2": {"H2(g)": 210, "cyclo[C(CCH2)CHCHCHCH](g)": 140, "Ni(EtCp)2(g)": -71, "cyclo[C(CHCH3)CHCHCHCH](g)": 2.8, "C2H2(g)": 0.036, "CH3CCH(g)": 0.0056}, "left_on_each_nm2": {"Ni*": 3.9, "cyclo[C(C)CHCHCHCH]*": 2.5, "CHCC*": 0.48, "C2*": 0.24, "CHCHC*": 0.087}, "one_of_its_routes": "Ni(EtCp)2(g) → Ni(s) + 2 cyclo[C(CCH2)CHCHCHCH](g) + 3 H2(g)", "steps": [{"step": "Ni(EtCp)2(g) → Ni(EtCp)2*", "values": "as above"}, {"step": "Ni(EtCp)2* → Ni(cyclo[C(CHCH3)CHCHCHCH])(EtCp)* + H*", "values": "as above"}, {"step": "Ni(cyclo[C(CHCH3)CHCHCHCH])(EtCp)* → Ni(EtCp)* + cyclo[C(CHCH3)CHCHCHCH]*", "values": "as above"}, {"step": "Ni(EtCp)* → Ni(cyclo[C(CHCH3)CHCHCHCH])* + H*", "values": "as above"}, {"step": "Ni(cyclo[C(CHCH3)CHCHCHCH])* → Ni* + cyclo[C(CHCH3)CHCHCHCH]*", "values": "as above"}, {"step": "cyclo[C(CHCH3)CHCHCHCH]* → cyclo[C(CHCH2)CHCHCHCH]* + H*", "times": "2", "values": "as above"}, {"step": "cyclo[C(CHCH2)CHCHCHCH]* → cyclo[C(CCH2)CHCHCHCH]* + H*", "times": "2", "rev-vdW-DF2": [0.89, 1.1, 2.6, 4.4, 5.7], "r²SCAN+rVV10": [0.88, 1.1, 2.6, 4.4, 5.7], "optB88-vdW": [1.02, 1.2, 1.5, 3.5, 4.9], "RPBE": [0.99, 1.29, 0.6, 2.7, 4.3], "bonds_at_the_saddle": "C–H 1.96 Å", "log10_prefactor": 14.0}, {"step": "cyclo[C(CCH2)CHCHCHCH]* → cyclo[C(CCH2)CHCHCHCH](g)", "times": "2", "rev-vdW-DF2": [3.0, 3.0, -12.3, -6.8, -3.0], "r²SCAN+rVV10": [3.34, 3.34, -15.9, -9.8, -5.6], "optB88-vdW": [2.8, 2.8, -10.2, -5.1, -1.6], "RPBE": [1.36, 1.36, 5.2, 7.6, 9.3], "log10_prefactor": 19.5}, {"step": "2 H* → H2*", "times": "3", "values": "as above"}, {"step": "H2* → H2(g)", "times": "3", "values": "as above"}, {"step": "Ni* → Ni(s)", "values": "as above"}]}, "by_thermodynamics": {"about": "Each reactant's most favourable overall reaction by itself or with the film, whatever its rate, among the calculated solids and this network's gases, by rev-vdW-DF2's free energy at 300 °C.", "Ni(EtCp)2": {"reaction": "12/7 Ni2Si(s) + Ni(EtCp)2(g) → 1/7 Ni31Si12(s) + 19/2 C(s) + 9/2 CH4(g)", "electronic energy, and free energy at 200, 300 and 400 °C with each gas at 1 bar, in eV": {"rev-vdW-DF2": [-5.95, -8.02, -8.39, -8.75], "r²SCAN+rVV10": [-5.75, -7.82, -8.19, -8.55], "optB88-vdW": [-6.09, -8.16, -8.53, -8.89], "RPBE": [-5.02, -7.09, -7.47, -7.82]}, "agreement": "The functionals agree on the sign at 300 °C, where they differ by up to 1.06 eV, or 13% of its mean size."}, "SiH4": {"reaction": "Ni2Si(s) + SiH4(g) → 2 NiSi(s) + 2 H2(g)", "electronic energy, and free energy at 200, 300 and 400 °C with each gas at 1 bar, in eV": {"rev-vdW-DF2": [-0.6, -1.09, -1.18, -1.27], "r²SCAN+rVV10": [-0.51, -1.0, -1.09, -1.19], "optB88-vdW": [-0.48, -1.06, -1.16], "RPBE": [-0.32, -0.81, -0.9, -0.99]}}, "H2": "none"}, "decomposition_in_the_gas": {"method": "Single points in Gaussian bases in our DFT code, on PBE0-D3(BJ) structures, for the single steps that a search with the learned potential OrbMol-v2 found likeliest. Saddles have transition-state theory's rates, and bonds that break without one a ceiling, from rejoining at every collision. The rates are for 10 Pa of the vapour in 100 Pa of N2, and are forward ones alone, so less is lost where the products rejoin. Surfaces, chains and routes of several steps aren't counted, and can be far faster. Against 5 measured rates of silanes' and aluminium alkyls' eliminations at high pressure, the rates were off by a mean factor of 18.1 in ωB97M-V, 19.8 in PBE0-D3(BJ) and 86.0 in r²SCAN-D4. As free-energy barriers, in ωB97M-V, 8 differences between them of over 0.2 eV (0.68 on average) were 29% off, and 100% had the right sign. So ωB97M-V missed our pass mark (tenfold, with differences under 50% off and 85% right in sign). No transition metal's rate was checked, nor the slowing at low pressure. These rates aren't in the simulation.", "Ni(EtCp)2": {"fastest_at_400_°C": "Ni(EtCp)2 → NiH(EtCp) + cyclo[C(CHCH3)CHCHCHCH]", "log10 of a ceiling on the calculated channels' forward rate per second at 200, 300 and 400 °C": {"ωB97M-V": [-12.8, -8.1, -4.6], "PBE0-D3(BJ)": [-11.4, -7.0, -3.7], "r²SCAN-D4": [-8.5, -4.0, -0.8], "ωB97M(2)": [-11.2, -6.0, -2.4]}}, "SiH4": {"fastest_at_400_°C": "SiH4 → SiH2 + H2", "doubts": ["This molecule is one of the check's. At 837 °C and high pressure, ωB97M-V's rate for single molecules is 7.4 times too slow."], "log10 of the calculated channels' forward rate per second at 200, 300 and 400 °C": {"ωB97M-V": [-13.9, -9.4, -6.3], "PBE0-D3(BJ)": [-14.8, -10.2, -6.9], "r²SCAN-D4": [-15.2, -10.5, -7.2], "ωB97M(2)": [-14.9, -10.2, -7.0], "CCSD(T)": [-14.4, -9.8, -6.7]}}, "H2": {"fastest_at_400_°C": "H2 → 2 H", "log10 of a ceiling on the calculated channels' forward rate per second at 200, 300 and 400 °C": {"ωB97M-V": [-39.8, -31.6, -25.8], "PBE0-D3(BJ)": [-38.0, -30.1, -24.5], "r²SCAN-D4": [-39.4, -31.3, -25.6], "ωB97M(2)": [-39.8, -31.6, -25.8], "CCSD(T)": [-40.2, -31.9, -26.1]}}}}, "simulated_growth": {"about": "Simulated every 25 °C. Growth is the metal's atoms a nm² in the last cycle, and counts from 0.15. It's unlimited, as in chemical vapour deposition, if it's over 30 or if a dose of the precursor by itself still deposits over a quarter as much after 200 to 1,900 s of it, on the shared steps, which lack any traps or routes that this cycle's add. That deposit may then still be changing, by tenfold or more. What one reactant deposits otherwise is named at about that share, and etching is a net loss of the metal. Such rates assume an endless supply of gas. Self-limited growth needn't be saturated, since the cycle may clear the residues that stop a reactant by itself. A window is where growth is self-limited, the metal's share of the deposit is within 9 at.% of the film's, the precursor doesn't go on depositing with its residues, and no foreign solid is named. One is named only if it's favoured at the end of every dose (in unlimited growth, of the precursor's), among the elements and the incomplete set of compounds, nearly all binary, that were calculated. The face also has to hold over one atom a nm² of each of its foreign elements, even if only in whole ligands, so a solid may be favoured within a window too. Of several, the one that gains most for each of its atoms is named, though another may be more stable. Wherever growth passed those tests as self-limited, up to five cycles were also run with the precursor's dose 100 times as long, and likewise with that of any co-reactant with Al or Zn. The precursor's part of a deposit is its metal, and that co-reactant's is all the rest. Unless that part was then under 4.5 atoms a nm², or under 7.5 times the usual growth, whole runs followed with the dose 10 and 100 times as long, and one that swings gives its mean. A rise from one length to the next is steep if each usual dose's length adds over 0.15 atoms a nm², and over a quarter of the usual growth. Growth doesn't count as self-limited where that part passes 45 atoms a nm² (80 for the precursor on a metal, with a co-reactant of Si or B, or with one of Al or Zn where the precursor alone deposits under 0.15) with or after a steep rise, even if it then levels off. Where the hundredfold dose gave under 45, but over 13.5 and over 22.5 times the usual growth, a dose 1,000 times as long was run too, which counts only if its own rise is steep. All those runs start from the clean face, which a longer dose can poison sooner, so a rise can be missed. The amounts are given up to 400 °C, and not for the further runs. All four functionals put every checked deposition from a halide, a carbonyl or RuO4 too far uphill, by about half of its enthalpy's mean size, so a lack of growth, or etching, may be false even where they agree.", "doubt": "Any metal from the precursor by itself grows at this compound face's rates, though it would soon cover the face, so such growth may be false. At 600 to 625 °C in rev-vdW-DF2 the deposit rises in step with the precursor's dose, though the precursor alone deposits almost nothing. That run has only the shared steps, and may crowd the precursor's own O, N or Si differently, so either result may be false. The precursor's carbon has no sink in the model's main runs, so any that stays shuts the face, and limits the growth by assumption. A lack of deposition by the precursor alone, or a window's upper end, is therefore no sign that it's stable. In the other limit, if its carbon can also become graphite with no barrier, which may be too easy, the precursor alone first goes on depositing at 225 °C in rev-vdW-DF2. Only bare C atoms and chains become graphite, so any other fragments can jam the face, and delay that by over 100 K. Growth counts as self-limited at 425 and 575 °C in rev-vdW-DF2, though it's unlimited at a lower temperature. Only thresholds tell the two apart, so it may still rise in step with the dose. In rev-vdW-DF2 at 375 to 400 °C a dose converts or removes nearly all of the main solid in the one layer within reach, so with a deeper reach it might go on. Near or below the simulated amounts of Si*, DFT's layers rebuild the face or react, so their saturation is unsure, and a real face may go on reacting.", "rev-vdW-DF2": {"outcomes": {"50 °C": "no growth of Ni2Si", "75 to 175 °C": "self-limited growth, off the film's composition", "200 to 250 °C": "unlimited growth, off the film's composition, with solid C favoured", "275 °C": "no growth of Ni2Si; the precursor by itself deposits more if its residues can form Ni3C (which is unstable to its elements at 300 °C, and so stands for an impure film)", "300 to 350 °C": "unlimited growth, off the film's composition, with solid C favoured", "375 to 400 °C": "growth, off the film's composition, with solid SiC favoured; a dose converts or removes nearly all of the main solid within reach, so the amounts may depend on that assumed depth; the deposit rises steeply with a longer dose of Ni(EtCp)2, to several layers", "425 °C": "self-limited growth, off the film's composition, with solid SiC favoured; a dose converts or removes nearly all of the main solid within reach, so the amounts may depend on that assumed depth", "450 to 500 °C": "unlimited growth, off the film's composition, with solid C favoured; a dose converts or removes nearly all of the main solid within reach, so the amounts may depend on that assumed depth", "525 to 550 °C": "unlimited growth, off the film's composition, with solid C favoured; a dose converts or removes nearly all of the main solid within reach, so the amounts may depend on that assumed depth; the precursor by itself deposits more if its residues can form Ni3C (which is unstable to its elements at 300 °C, and so stands for an impure film)", "575 °C": "self-limited growth, off the film's composition; a dose converts or removes nearly all of the main solid within reach, so the amounts may depend on that assumed depth; the precursor by itself deposits more if its residues can form Ni3C (which is unstable to its elements at 300 °C, and so stands for an impure film)", "600 to 625 °C": "growth, off the film's composition; a dose converts or removes nearly all of the main solid within reach, so the amounts may depend on that assumed depth; the deposit rises steeply with a longer dose of Ni(EtCp)2, to several layers", "650 °C": "unlimited growth, off the film's composition, with solid C favoured; a dose converts or removes nearly all of the main solid within reach, so the amounts may depend on that assumed depth"}, "°C": [100, 150, 200, 250, 300, 350, 400], "Ni in a cycle": [0.19, 0.23, 0.33, 0.34, 0.37, 3.5, 29], "Si in a cycle": [0.38, 0.47, 0.66, 0.68, 0.73, 7.1, 58], "Ni from the precursor alone, with no sink for its carbon": [0, 0.02, 0.13, 0.64, 0.35, 1.6, 0.48], "Ni from the precursor alone, if its residues can form solids, and its carbon graphite, with no barrier": [0, 0.02, 0.13, 0.7, 0.17, 1.5, 8.3], "atoms a nm² in a cycle with longer doses of Ni(EtCp)2": {"175 °C": {"times as long": [1, 10, 100], "Ni": [0.27, 0.72, 5.3], "Si": [0.53, 1.4, 11]}, "375 °C, where a longer dose's amounts are still changing": {"times as long": [1, 10, 100], "Ni": [12, 110, 270], "Si": [24, 210, 550]}, "400 °C": {"times as long": [1, 10, 100], "Ni": [29, 110, 150], "Si": [58, 220, 300]}}, "still_changing_in_the_last_cycle": "250 °C", "earlier_cycles_that_did_grow_where_the_last_doesn't,_if_ten_or_more": {"275 °C": 39}, "C left in broken ligands by its first dose": [17, 18, 16, 15, 14, 15, 17], "at_50_°C_where_the_cycles_give_no_growth": {"left_on_each_nm2": {"Si*": 15, "cyclo[C(CHCH2)CHCHCHCH]*": 2.2, "Ni(cyclo[C(CHCH3)CHCHCHCH])*": 0.069}}}, "r²SCAN+rVV10": {"outcomes": {"50 to 75 °C": "no growth of Ni2Si", "100 to 175 °C": "self-limited growth, off the film's composition", "200 to 325 °C": "no growth of Ni2Si", "350 °C": "no growth of Ni2Si, with solid SiC favoured", "375 to 475 °C": "self-limited growth, off the film's composition, with solid SiC favoured", "500 to 650 °C": "self-limited growth, off the film's composition"}, "°C": [100, 150, 200, 250, 300, 350, 400], "Ni in a cycle": [0.18, 0.16, 0.14, 0.011, 0.0087, 0.09, 0.39], "Si in a cycle": [0.36, 0.32, 0.28, 0.023, 0.017, 0.18, 0.78], "Ni from the precursor alone, with no sink for its carbon": [0.0061, 0, 0, 0.021, 0, 0, 0], "Ni from the precursor alone, if its residues can form solids, and its carbon graphite, with no barrier": [0.0061, 0, 0, 0.024, 0, 0, 0], "still_changing_in_the_last_cycle": "225 to 250 °C", "earlier_cycles_that_did_grow_where_the_last_doesn't,_if_ten_or_more": {"200 °C": 20}, "C left in broken ligands by its first dose": [16, 16, 16, 16, 16, 18, 18], "at_75_°C_where_the_cycles_give_no_growth": {"left_on_each_nm2": {"Si*": 15, "cyclo[C(CHCH2)CHCHCHCH]*": 2.0}}}, "optB88-vdW": {"outcomes": {"50 to 125 °C": "no growth of Ni2Si", "150 to 175 °C": "self-limited growth, off the film's composition", "200 to 350 °C": "unlimited growth, off the film's composition, with solid C favoured", "375 to 525 °C": "unlimited growth, off the film's composition, with solid C favoured; a dose converts or removes nearly all of the main solid within reach, so the amounts may depend on that assumed depth", "550 to 625 °C": "unlimited growth, off the film's composition, with solid C favoured; a dose converts or removes nearly all of the main solid within reach, so the amounts may depend on that assumed depth; the precursor by itself deposits more if its residues can form Ni3C (which is unstable to its elements at 300 °C, and so stands for an impure film)", "650 °C": "unlimited growth, off the film's composition, with solid C favoured; the precursor by itself deposits more if its residues can form Ni3C (which is unstable to its elements at 300 °C, and so stands for an impure film)"}, "°C": [100, 150, 200, 250, 300, 350, 400], "Ni in a cycle": [0.12, 0.18, 0.37, 1.3, 4.9, 63], "Si in a cycle": [0.23, 0.37, 0.74, 2.6, 1.9, 9.9, 130], "Ni from the precursor alone, with no sink for its carbon": [0, 0, 0.13, 1.1, 4.0, 2.6, 26], "Ni from the precursor alone, if its residues can form solids, and its carbon graphite, with no barrier": [0, 0, 0.13, 1.1, 4.2, 3.0, 38], "atoms a nm² in a cycle with longer doses of Ni(EtCp)2": {"175 °C": {"times as long": [1, 10, 100], "Ni": [0.24, 0.72, 5.5], "Si": [0.49, 1.4, 11]}}, "still_changing_in_the_last_cycle": "275 to 300 °C", "C left in broken ligands by its first dose": [18, 18, 18, 16, 14, 14, 12], "at_125_°C_where_the_cycles_give_no_growth": {"left_on_each_nm2": {"Si*": 15, "cyclo[C(CHCH2)CHCHCHCH]*": 2.3}}}, "RPBE": {"outcomes": {"50 to 650 °C": "no growth of Ni2Si"}, "°C": [100, 150, 200, 250, 300, 350, 400], "Ni in a cycle": [0, 0, 0, 0, 0, 0, 0], "Si in a cycle": [0, 0, 0, 0, 0, 0, 0], "Ni from the precursor alone, with no sink for its carbon": [0, 0, 0, 0, 0, 0, 0], "Ni from the precursor alone, if its residues can form solids, and its carbon graphite, with no barrier": [0, 0, 0, 0, 0, 0, 0], "C left in broken ligands by its first dose": [0, 0, 0, 0, 0, 0, 0], "at_400_°C_where_the_cycles_give_no_growth": {"left_on_each_nm2": {"Si*": 15}, "most_limiting_step": "Ni(EtCp)2* → Ni(cyclo[C(CHCH3)CHCHCHCH])(EtCp)* + H*, in the dose and purge of Ni(EtCp)2. Its barrier on the bare face is 0.57 eV. Made ten times faster both ways, it raises the growth a few cycles later from 0.00071 to 0.0071, the most of 10 tried that pile up no residue. Over the last 20 of 200 more cycles the mean growth is 0.0071 with that haste, and 0.00071 without."}}, "rev-vdW-DF2, if every adsorbate crowds every other": {"50 to 275 °C": "no growth of Ni2Si", "300 to 550 °C": "no growth of Ni2Si, with solid C favoured", "575 °C": "no growth of Ni2Si, with solid C favoured; the precursor by itself deposits more if its residues can form Ni3C (which is unstable to its elements at 300 °C, and so stands for an impure film)", "600 to 650 °C": "no growth of Ni2Si; the precursor by itself deposits more if its residues can form Ni3C (which is unstable to its elements at 300 °C, and so stands for an impure film)"}}, "one_simulated_cycle": {"about": "Cycle 100 of rev-vdW-DF2's simulation at 150 °C, on each nm². Only the largest amounts are given.", "doses": [{"dose": "Ni(EtCp)2", "gases_given_off_less_taken_up": {"H2(g)": 0.46, "Ni(EtCp)2(g)": -0.23, "cyclo[C(CHCH3)CHCHCHCH](g)": 0.037, "cyclo[C(CCH2)CHCHCHCH](g)": 0.01}, "left_after_its_purge": {"Si*": 15, "cyclo[C(CHCH2)CHCHCHCH]*": 2.5}, "change_in_solids": {"NiSi2(s)": 0.23}}, {"dose": "SiH4", "gases_given_off_less_taken_up": {"H2(g)": 0.93, "SiH4(g)": -0.47, "cyclo[C(CHCH3)CHCHCHCH](g)": 0.035}, "left_after_its_purge": {"Si*": 15, "cyclo[C(CHCH2)CHCHCHCH]*": 2.5}, "change_in_solids": {}}, {"dose": "H2", "gases_given_off_less_taken_up": {"H2(g)": -0.54, "EtCpH(g)": 0.34, "cyclo[C(CHCH3)CHCHCHCH](g)": 0.04}, "left_after_its_purge": {"Si*": 15, "cyclo[C(CHCH2)CHCHCHCH]*": 2.1}, "change_in_solids": {}}]}, "simulated_window_up_to_400_°C": {"rev-vdW-DF2": "none", "r²SCAN+rVV10": "none", "optB88-vdW": "none", "RPBE": "none", "agreement": "No functional has one.", "rev-vdW-DF2, if every adsorbate crowds every other": "none", "self-limited growth, without the window's other conditions": {"rev-vdW-DF2": "75 to 175 °C", "r²SCAN+rVV10": "100 to 175 and 375 to 400 °C", "optB88-vdW": "150 to 175 °C", "RPBE": "none"}}}